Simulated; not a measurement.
{"formula": "ZrB12", "space_group": "Fm-3m", "property": "thermal expansion", "method": {"name": "the quasi-harmonic approximation to first order (Grüneisen's relation), by finite displacements in r²SCAN", "program": "The DFT code for the forces and stresses, with our own scripts for the phonons and their sums", "known_error": "In our test of r²SCAN on 24 metals, mostly elements, the mean coefficient near 300 K was typically 10% from the measured one, and nine in ten were within 27%."}, "notes": ["The phonons are frozen waves at 2 special wavevectors, in supercells of up to 26 atoms, with the crystal pulled and pushed by up to 0.8%.", "The modes and the stiffness are kept as at 0 K, so above 300 K a real crystal's coefficient usually rises further than these do.", "The full quasi-harmonic approximation, which lets the crystal soften as it swells and here, as a simplification, takes each frequency as a straight line in the strain, is no surer than the first order.", "In our test, a finer set of wavevectors typically moved the Grüneisen parameter of a group of modes by under 0.1, but by up to 0.4, and its mean frequency by up to 6%.", "The listed modes are at the volume of 0 K, and their Grüneisen parameters are for pressure from all sides. A single mode's is less sure than a group's, above all at a low frequency.", "Left out are defects, melting and other changes of phase, and any anharmonicity beyond the modes' shift with strain.", "A mean coefficient is over the directions, and at one temperature unless a range is named. The bulk moduli are Reuss's bound. Those at 0 and 300 K are the static lattice's at those temperatures' volumes, so they have only the softening that comes from swelling. The modes are grouped by frequency, and their Grüneisen parameters are weighted by heat capacity. Those, the thermal pressures and any compliances are at the volume of 0 K with zero-point motion, and the mean coefficient is the thermal pressure over three times the modulus there."], "structure": {"cell": {"a": 7.393}, "sites": [["Zr", "4a", 0, 0, 0], ["B", "48i", 0.5, 0.1696, 0.1696]], "relaxed_in": "r²SCAN", "starting_structure": "a measured one from the Crystallography Open Database"}, "values": {"mean_linear_expansion_at_300_K_1e-6_per_K": 5.3, "mean_linear_expansion_by_temperature_1e-6_per_K": {"100 K": 2.3, "200 K": 3.8, "300 K": 5.3, "400 K": 6.5, "500 K": 7.3, "700 K": 8.2, "1000 K": 8.9, "1300 K": 9.2}, "mean_linear_expansion_from_300_to_1000_K_1e-6_per_K": 7.8, "fully_quasi_harmonic_expansion_at_300_K_1e-6_per_K": 5.5, "mean_gruneisen_parameter_at_300_K": 1.34, "mean_frequency_by_third_of_the_modes_cm-1": {"lowest": 302, "middle": 635, "highest": 949}, "gruneisen_parameter_by_third_of_the_modes": {"lowest": 1.5, "middle": 1.1, "highest": 1.2}, "part_of_mean_expansion_by_third_of_the_modes_1e-6_per_K": {"lowest": 3.2, "middle": 1.4, "highest": 0.7}, "thermal_pressure_at_300_K_MPa_per_K": 3.7, "zero_point_swelling_percent_of_volume": 1.17, "volume_at_300_K_Å3_per_atom": 7.88, "density_at_300_K_g_per_cm3": 3.58, "static_bulk_modulus_GPa": 239, "bulk_modulus_at_0_K_GPa": 231, "bulk_modulus_at_300_K_GPa": 229, "heat_capacity_at_constant_pressure_at_300_K_J_per_K_mol_atoms": 13.0, "specific_heat_at_300_K_J_per_g_K": 0.766, "electrons_part_of_heat_capacity_J_per_K_mol_atoms": 0.1, "calculated_wavevectors": [{"at": "L", "percent_of_zone": 50.0, "modes_as_cm-1_and_gruneisen_parameter": [[71, 9.8], [134, 2.9], [134, 2.9], [201, 0.7], [201, 0.7], [276, -0.3], [333, 0.46], [333, 0.46], [417, 0.6], [417, 0.6], [438, 0.01], [448, 0.77], [448, 0.77], [466, 1.11], [489, 0.29], [565, 1.04], [565, 1.04], [609, 1.17], [655, 1.54], [655, 1.54], [681, 1.18], [695, 0.85], [706, 1.21], [706, 1.21], [740, 1.3], [740, 1.3], [824, 1.43], [849, 1.1], [849, 1.1], [880, 1.28], [889, 1.11], [889, 1.11], [982, 1.23], [1011, 1.29], [1011, 1.29], [1039, 1.23], [1039, 1.23], [1041, 1.35], [1044, 1.38]]}, {"at": "X", "percent_of_zone": 50.0, "modes_as_cm-1_and_gruneisen_parameter": [[104, 4.8], [126, 3.2], [126, 3.2], [259, -0.53], [340, 0.05], [340, 0.05], [346, 0.65], [346, 0.65], [354, -0.19], [365, 0.11], [420, 0.99], [420, 0.99], [464, 0.93], [502, 1.09], [508, 0.43], [524, 1.03], [524, 1.03], [554, 1.16], [626, 0.85], [629, 1.6], [678, 1.48], [678, 1.48], [728, 1.21], [728, 1.21], [774, 1.22], [786, 1.49], [797, 1.34], [823, 1.04], [848, 1.1], [848, 1.1], [928, 1.1], [928, 1.1], [972, 1.19], [1005, 1.23], [1010, 1.36], [1036, 1.27], [1036, 1.27], [1042, 1.37], [1046, 1.28]]}]}, "measured": ["The measured bulk modulus is 234 GPa (quoted by Escamilla et al., Solid State Communications, 2012).", "Measured: density 3.63 g/cm³ (cubic, from X-rays).", "Measured: density 3.63 g/cm³ (D2f (UB12 type), X-ray density).", "Measured: density 3.7 g/cm³ (UB12 type, theoretical, from lattice).", "Measured: heat capacity 116 J/(mol K) (UB12 type).", "Measured: heat capacity 116 J/(mol K), or 8.89 J/(K·mol of atoms) (UB12 type).", "Measured: volume 7.82 Å³/atom (293 K, diffraction).", "Measured: volume 7.81 Å³/atom (140 K, diffraction)."], "ground_state": {"method": "r²SCAN", "program": "dft", "energy_above_hull_meV_per_atom": 17, "magnetic_order": "none"}, "notes_on_the_results": {"notes": ["The wavevectors were chosen by the learned potentials PET-OMAD and PET-MAD, which give 3.6 and 4.1 × 10⁻⁶/K for the mean coefficient at 300 K, on structures that the potentials relaxed and DFT didn't. In our tests such a set typically missed a denser one's mean coefficient by 1%, and one time in ten by 4%.", "Modes with a negative Grüneisen parameter cancel 2% of what the rest adds to the mean coefficient.", "In DFT the crystal has no imaginary mode at the wavevectors that were calculated for these numbers, near the volume that zero-point motion gives it. The electrons are smeared by 0.25 eV, which can hide an instability that comes from states near the Fermi level. The crystal is stable throughout the zone in the learned potentials PET-OMAD, PET-MAD and PET-OMat, on structures that the potentials relaxed and DFT didn't.", "A separate calculation of its harmonic spectrum, by frozen waves, found no imaginary mode at its own wavevectors."]}, "run_times": {"this_property": ["The learned potential PET-OMAD, relaxation, and quasi-harmonic phonons in supercells (13-atom unit cell): 64 s on 4 vCPUs (AMD EPYC).", "The learned potential PET-MAD, relaxation, and quasi-harmonic phonons in supercells (13-atom unit cell): 69 s on 4 vCPUs (AMD EPYC).", "The learned potential PET-OMat, relaxation, and quasi-harmonic phonons in supercells (13-atom unit cell): 58 s on 4 vCPUs (AMD EPYC).", "r²SCAN single point, 8 runs (13 atoms, 7×7×7 k-mesh): 4 to 6 s each on 4 vCPUs (AMD EPYC), summing to 41 s.", "r²SCAN single point, 16 runs (26 atoms): from 9 s to 25 s (both of those: 168 k-points) on 16 vCPUs, summing to 4.2 min.", "Together these used 83 vCPU-minutes."]}}